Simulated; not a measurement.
{"formula": "Cr2Pd9Pt", "space_group": "P4/mmm", "property": "magnetocrystalline anisotropy and orbital moments", "method": {"name": "r²SCAN with spin–orbit coupling, in the projected form, by second variation, summed by tetrahedra", "program": "dft", "known_error": "On 20 ferromagnetic metals in our tests, given their measured structures and orders, it had the measured easy direction for 16 and the anisotropy constant within a factor of two for 10, but another order can reverse its sign. r²SCAN has no unique form for spins that can tilt. On 60 random magnets with small cells, in the DFT code but with smearing, older PAW data and coarser k-meshes, the spin–orbit part in its multicollinear form, which we trust less, differed from the projected form's by a median of 21%, and had the other sign for 6. In the projected form, second variation came within 10% of self-consistent runs for 56 of the 58 of those that had both."}, "notes": ["With so heavy an element, second variation can be a third off a self-consistent result.", "The anisotropy is for 0 K, and includes the dipolar energy. We haven't tested the orbital moments against measurements.", "The remaining notes are on the crystal's structure and ground state.", "r²SCAN puts the magnetic metals Cr, Fe and Co too low in energy beside many of their compounds, so one that has been made can seem unstable, most of all where that element is among its competing phases.", "r²SCAN can give a metal moments that are too large, or that the real one lacks, and can choose the wrong order."], "values": {"anisotropy_constant_MJ_per_m3": -0.3, "anisotropy_energy_meV_per_magnetic_atom": -0.17, "easy_plane_at_right_angles_to": "c", "direction_is_clear_of_the_k_point_error": false, "orbital_moments_μB": {"spins along c": {"Cr": 0.002}, "spins along a": {"Cr": 0.009}}}, "structure": {"cell": {"a": 3.889, "c": 11.738}, "sites": [["Cr", "2g", 0, 0, 0.3336], ["Pd", "1c", 0.5, 0.5, 0], ["Pd", "2e", 0, 0.5, 0.5], ["Pd", "2h", 0.5, 0.5, 0.3356], ["Pd", "4i", 0, 0.5, 0.1708], ["Pt", "1a", 0, 0, 0]], "relaxed_in": "r²SCAN", "starting_structure": "a calculated one from the Alexandria database"}, "ground_state": {"method": "r²SCAN", "program": "dft", "energy_above_hull_meV_per_atom": 25, "magnetic_order": "antiferromagnetic"}, "notes_on_the_results": {"notes": ["In the calculated order, spins are opposed in all of the Cr–Cr pairs at 3.89 Å and in all at 3.91 Å. The real crystal's pattern can be another.", "Spin–orbit coupling is added to the collinear state by second variation. In r²SCAN the spin moments within atomic spheres are Cr ±3.32 μB.", "The spins come out lying in the plane at right angles to c. Along c they cost 0.168 meV per magnetic atom more, so K = −0.303 MJ/m³, to within about 0.157 from the k-points and how they are summed. K is too near its error, so which direction is easier isn't settled.", "In meV per magnetic atom, the energy along a less that along c is made of −0.352 from spin–orbit coupling in second variation with smearing, +0.174 from removing the smearing and +0.010 from the dipolar fields between the atoms (without a sample's shape). Half the change in each element's spin–orbit energy is Cr +0.066, Pd −0.250, Pt −0.231. That splits what two elements cause together equally between them, and would add up to the first part if second order were exact.", "Orbital moments are means over a site's atoms, projected on orthogonalised (Löwdin) atomic orbitals, in second variation, and positive where parallel to the atom's spin.", "The dipolar part is summed over the spin density of the run without spin–orbit coupling. It leaves out each atom's field on itself, taking an atom to be all the points that lie nearest to it.", "In its projected form, r²SCAN sees the spin density only along the direction that is being tested, so a tilt of the spins away from that direction has no exchange field.", "The finest k-mesh has 3,456 points. The directions' energies are summed on it by tetrahedra, which have no smearing but converge more slowly with the k-mesh. The density, the spin and orbital moments and the elements' shares have a Gaussian smearing of 0.1 eV. The PAW data and the cutoff, of 627 eV, are the defaults of the DFT code."]}, "run_times": {"this_property": ["r²SCAN single point (24 atoms, 128 k-points, spin-polarised): 1.8 min on 8 vCPUs (Intel Xeon).", "NumPy and SciPy, dipolar sum over the spin density: 26 s on 8 vCPUs (Intel Xeon).", "r²SCAN single point with force-theorem magnetic anisotropy, continued from the converged state, 3 runs (24 atoms, 128 k-points, spin-polarised): from 4.4 min to 24 min (3,456-point k-mesh for the non-self-consistent bands) on 8 vCPUs (Intel Xeon), summing to 43 min.", "Together these used 6.0 vCPU-hours."]}}